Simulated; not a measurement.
{"material": "AlN with Si on 6.25% of the cation sites and compensating vacancies on 2.08% of the cation sites, as a (0001) film at -3% biaxial strain", "series": ["AlN with 3 X on cation sites and 1 cation vacancy, in a cell of 48 formula units, as a film at -3% strain: the element X changes", "AlN with 3 Si on cation sites and 1 cation vacancy, in a cell of 48 formula units, as a film: the strain changes"], "method": "Plane-wave PAW DFT in our DFT code, with static nuclei, in a neutral periodic cell of 48 formula units, Al44Si3N48. Structures were searched with the learned potential PET-MAD, which also proposed the steps, and relaxed on r²SCAN+rVV10's forces at the k-point (¼, ¼, ¼). Values in r²SCAN, PBEsol and LDA are each relaxed again in that functional, on its own lattice, and HSE06's are single points on the r²SCAN+rVV10 structures. Energies, gaps and charges are taken on four k-points that include Γ, after a search for lower electronic states, which also tries spin in the main method, and in the others if the gap is narrow. A gap is between the last filled and the first empty level there, a defect's included. The smooth cutoff is centred at 570 eV, or 510 eV in HSE06. The film is a bulk cell with no surfaces, whose plane is held at this strain from the same composition's stress-free wurtzite phase (positive is tensile). Its height is free. The cations are in one fixed quasi-random arrangement. VASP 6.6.1 repeated the r²SCAN+rVV10 points at (¼, ¼, ¼) and 600 eV. Coordinations are Hoppe's effective ones, with their weighted bond lengths. PET-MAD tried each compensating vacancy or guest anion on each site in turn, separately in each stress-free phase. The layered structure is the wurtzite's own cell, relaxed with each column's mean buckling held at zero, so it needn't be a minimum. Two cells' levels are lined up by the mean electrostatic potential at their N atoms. There is no vibrational, surface or interface energy.", "known_errors": ["The checks against measurements give mean differences, for r²SCAN+rVV10 unless another method is named. Our marks were set beforehand. A value's is in brackets, and changes between compositions or stresses have to be within 50% of their size, with 80% going the right way.", "The lattice constant a, against AlScN and GaScN films: 0.8% off on 13 values (mark 1%); the changes are 31% off; 9 of 9 go the right way. This met our marks.", "The ratio c/a, against AlScN, AlBN, GaScN and ZnMgO films: 0.9% off on 20 values (mark 1.5%); the changes are 33% off; 12 of 12 go the right way. This met our marks.", "The HSE06 gap, against AlScN, AlBN, AlYN and ZnMgO films: 12% off on 13 values (mark 10%); the changes are 39% off; 7 of 8 go the right way. This missed our marks.", "The dopant's share past which rock salt is lower than wurtzite, against where it first appears in films: 33% off on 4 values (mark 25%). This missed our marks. It's 49% against 35 to 40% in AlScN, 37% against 58% in ZnMgO, and 19% against 30% in AlCrN.", "Other dopants weren't checked, nor the effects of vacancies or strain.", "VASP's r²SCAN+rVV10 differs by 1% on 7 energies (of 339 meV per formula unit on average).", "In undoped crystals, on 33 energies (of 350 meV per formula unit on average), the differences from the RPA are 3% for r²SCAN+rVV10, 5% for r²SCAN, 9% for PBEsol, 6% for LDA and 4% for HSE06.", "A doped cell's stress-free phases are searched twice, the second time harder. So a lower form may remain.", "Another quasi-random arrangement of the dopants changed 36 energies between phases by 5% on average, and 27 meV per formula unit at most."], "energy_over_the_wurtzite_phase_meV_per_formula_unit": {"layered hexagonal (held flat)": {"r²SCAN+rVV10": 638.6, "r²SCAN": 636.7, "PBEsol": 599.9, "LDA": 617.9, "HSE06": 633.0, "r²SCAN+rVV10 in VASP": 641.0, "methods_agree_on_the_sign": "yes"}}, "lowest_of_these": {"r²SCAN+rVV10": "wurtzite", "r²SCAN": "wurtzite", "PBEsol": "wurtzite", "LDA": "wurtzite", "HSE06": "wurtzite", "r²SCAN+rVV10 in VASP": "wurtzite"}, "changes": {"from": "AlN with Si on 6.25% of the cation sites and compensating vacancies on 2.08% of the cation sites, as a (0001) film at 0% biaxial strain", "the layered hexagonal (held flat) phase's energy over the wurtzite phase's, in meV per formula unit": {"r²SCAN+rVV10": 231.4, "r²SCAN": 224.2, "PBEsol": 229.6, "LDA": 241.0, "HSE06": 228.7, "methods_agree_on_the_sign": "yes"}, "the wurtzite phase's gap, in eV": {"r²SCAN+rVV10": 0.13, "r²SCAN": 0.14, "PBEsol": 0.1, "LDA": 0.01, "HSE06": 0.13, "methods_agree_on_the_sign": "too close to tell"}, "the wurtzite phase's last filled and first empty levels, in eV": {"HSE06": [0.08, 0.22]}}, "phases": {"wurtzite": {"search": "PET-MAD relaxed 17 starts, of which 17 kept this phase, and r²SCAN+rVV10 refined 1.", "r²SCAN+rVV10": {"a_A": 3.002, "c_A": 5.043, "c_over_a": 1.68, "mean_u": 0.3735, "least_and_most_buckling_of_a_column_A": [0.46, 0.74], "volume_per_cation_site_A3": 19.68, "by_element": {"Al": {"coordination": 4.0, "bond_A": 1.858, "bader_charge_e": 2.5}, "Si": {"coordination": 3.9, "bond_A": 1.741, "bader_charge_e": 3.18}, "N": {"coordination": 3.9, "bond_A": 1.847, "bader_charge_e": -2.49}}, "mean_stress_in_the_plane_GPa": -16.1}, "r²SCAN": {"a_A": 3.005, "c_A": 5.048}, "PBEsol": {"a_A": 3.011, "c_A": 5.059}, "LDA": {"a_A": 2.988, "c_A": 5.021}, "gap_eV": {"r²SCAN+rVV10": 3.4, "r²SCAN": 3.41, "PBEsol": 2.7, "LDA": 2.87, "HSE06": 4.16}, "lowest_sites_found": [{"what": "cation vacancy", "bonded_sites": ["N", "N", "N", "N"], "nearest_dopant_A": 3.1}]}, "layered hexagonal (held flat)": {"r²SCAN+rVV10": {"a_A": 3.002, "c_A": 4.678, "c_over_a": 1.558, "mean_u": 0.5, "least_and_most_buckling_of_a_column_A": [0.0, 0.0], "volume_per_cation_site_A3": 18.25, "by_element": {"Al": {"coordination": 3.2, "bond_A": 1.76, "bader_charge_e": 2.52}, "Si": {"coordination": 3.5, "bond_A": 1.671, "bader_charge_e": 3.21}, "N": {"coordination": 3.2, "bond_A": 1.754, "bader_charge_e": -2.51}}, "mean_stress_in_the_plane_GPa": -52.5}, "r²SCAN": {"a_A": 3.005, "c_A": 4.72}, "PBEsol": {"a_A": 3.011, "c_A": 4.65}, "LDA": {"a_A": 2.988, "c_A": 4.59}, "gap_eV": {"r²SCAN+rVV10": 4.03, "r²SCAN": 4.02, "PBEsol": 3.33, "LDA": 3.61, "HSE06": 4.76}, "last_filled_and_first_empty_levels'_shifts_from_the_wurtzite_phase_eV": {"HSE06": [-0.23, 0.37]}}}, "r²SCAN+rVV10_structure_of_the_wurtzite_phase": {"cell_A": [[9.006, 0.0, 0.0], [0.0, 10.399, 0.0], [0.0, 0.0, 10.086]], "fractional_positions": {"Al": "0.9999 0.9999 0.0006; 0.1662 0.2500 0.0017; 0.9980 0.1684 0.2522; 0.1669 0.4175 0.2535; 0.9998 0.0013 0.5024; 0.1653 0.2519 0.5000; 0.9991 0.1667 0.7505; 0.1653 0.4158 0.7498; 0.9995 0.4994 0.0002; 0.1665 0.7498 0.9999; 0.9998 0.6651 0.2504; 0.1676 0.9179 0.2508; 0.9940 0.4992 0.4980; 0.1680 0.7479 0.5012; 0.9985 0.6659 0.7492; 0.1664 0.9153 0.7498; 0.3333 0.0000 0.0013; 0.4996 0.2487 0.9992; 0.3363 0.1683 0.2518; 0.5014 0.4189 0.2539; 0.5053 0.2563 0.4994; 0.3325 0.1686 0.7498; 0.3312 0.4994 0.9995; 0.5002 0.7501 0.9983; 0.3334 0.6643 0.2505; 0.5009 0.9159 0.2523; 0.3410 0.4972 0.4981; 0.5023 0.7444 0.4973; 0.3357 0.6653 0.7501; 0.5013 0.9152 0.7483; 0.6665 0.0000 0.0005; 0.8335 0.2506 0.0006; 0.6671 0.1683 0.2510; 0.8318 0.4196 0.2551; 0.6680 0.0004 0.5009; 0.8318 0.2567 0.4976; 0.6686 0.1683 0.7508; 0.8305 0.4169 0.7466; 0.6667 0.5013 0.9920; 0.8324 0.7494 0.9983; 0.8321 0.9154 0.2528; 0.8296 0.7450 0.4962; 0.6652 0.6632 0.7477; 0.8322 0.9149 0.7493", "Si": "0.3338 0.0004 0.5007; 0.5024 0.4178 0.7503; 0.6661 0.6672 0.2496", "N": "0.9993 0.9987 0.1884; 0.1678 0.2493 0.1893; 0.0010 0.1650 0.4380; 0.1679 0.4188 0.4403; 0.0004 0.9986 0.6883; 0.1666 0.2492 0.6867; 0.0003 0.1661 0.9376; 0.1660 0.4157 0.9359; 0.0009 0.5006 0.1852; 0.1671 0.7515 0.1875; 0.0017 0.6693 0.4357; 0.1761 0.9205 0.4422; 0.0002 0.5003 0.6869; 0.1683 0.7484 0.6874; 0.9999 0.6672 0.9365; 0.1678 0.9169 0.9360; 0.3351 0.9998 0.1880; 0.5015 0.2513 0.1839; 0.3345 0.1570 0.4434; 0.4890 0.4095 0.4291; 0.3341 0.0008 0.6773; 0.4998 0.2581 0.6918; 0.3325 0.1652 0.9355; 0.4959 0.4145 0.9294; 0.3333 0.5002 0.1836; 0.5060 0.7470 0.1870; 0.3329 0.6663 0.4365; 0.4901 0.9208 0.4422; 0.3417 0.4947 0.6917; 0.5001 0.7496 0.6839; 0.3335 0.6666 0.9364; 0.4987 0.9172 0.9353; 0.6661 0.9992 0.1884; 0.8320 0.2514 0.1857; 0.6664 0.1648 0.4375; 0.8413 0.4140 0.4314; 0.6655 0.0012 0.6872; 0.8338 0.2491 0.6862; 0.6667 0.1662 0.9365; 0.8345 0.4158 0.9369; 0.6655 0.5107 0.1833; 0.8261 0.7460 0.1867; 0.6649 0.6851 0.4148; 0.8356 0.9167 0.4387; 0.6568 0.4952 0.7096; 0.8310 0.7481 0.6842; 0.6658 0.6697 0.9354; 0.8332 0.9165 0.9369"}}, "run_times": ["one phase's search with PET-MAD, and its r²SCAN+rVV10 relaxations in our DFT code, 2 runs (95 atoms): 412 to 683 s each on 8 vCPUs (AMD EPYC).", "one phase's r²SCAN+rVV10 relaxations in our DFT code as a clamped film, with starts and steps from PET-MAD (95 atoms): 190 s on 8 vCPUs (Intel Xeon).", "one route's r²SCAN+rVV10 relaxations and elastic bands in our DFT code, with starts and steps from PET-MAD (95 atoms): 495 s on 8 vCPUs (AMD EPYC 9755).", "r²SCAN+rVV10 single points in our DFT code, with a search for lower electronic states and Bader charges (95 atoms): 242 s on 8 vCPUs (AMD EPYC 9755).", "the phases, bands and saddle relaxed again in r²SCAN, in our DFT code, with steps from PET-MAD (95 atoms): 582 s on 8 vCPUs (AMD EPYC 9755).", "r²SCAN single points in our DFT code, with a search for lower electronic states (95 atoms): 56 s on 8 vCPUs (AMD EPYC 9755).", "the phases, bands and saddle relaxed again in PBEsol, in our DFT code, with steps from PET-MAD (95 atoms): 289 s on 8 vCPUs (AMD EPYC 9755).", "PBEsol single points in our DFT code, with a search for lower electronic states (95 atoms): 34 s on 8 vCPUs (AMD EPYC 9755).", "the phases, bands and saddle relaxed again in LDA, in our DFT code, with steps from PET-MAD (95 atoms): 442 s on 8 vCPUs (AMD EPYC 9755).", "LDA single points in our DFT code, with a search for lower electronic states (95 atoms): 32 s on 8 vCPUs (AMD EPYC 9755).", "HSE06 single points in our DFT code, with a search for lower electronic states (95 atoms): 21 s on one H100."]}